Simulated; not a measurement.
{"formula": "CdGeN2", "space_group": "I-42d", "property": "point defect", "of": {"defect": "Mn on Ge's site"}, "method": {"name": "HSE06 supercell at one k-point, with the atoms held where r²SCAN left them after a search in PBEsol, and corrected for its size", "program": "VASP 6.6.1, with our DFT code for the band gap and the permittivities, and pydefect 0.10.1 for the correction", "known_error": "Twelve levels of V to Ni in five semiconductors, none an oxide or halide, lay 0.2 eV too near the valence band on average and up to 0.75."}, "notes": ["Charges from +3 to −1 were calculated, in a supercell of 64 atoms whose images lie 9.8 Å apart. There, at one mean-value k-point, away from Γ, VASP relaxed 24 defect structures with PBEsol, and then, with r²SCAN, the best at each charge that the defect held. A relaxation stops, often at its first step in the second functional, once it is predicted to gain under 4 meV more in the first or 8 meV in the second, and that gain is counted. One that runs out of steps may have up to 50 meV left. The size correction (after Kumagai and Oba) uses a static permittivity of 11.3 to 12.5 by axis.", "VASP then ran HSE06 on five of the defect's structures and on the perfect cell, with the atoms held. Those are the states that were stable in r²SCAN or might become so, with any other spin that lay lowest in PBEsol but that neither of the two could hold, and the hybrid hasn't tested any other charge. The valence-band top is the perfect cell's highest level, moved by r²SCAN's step from its k-point to the true top, and the gap of 2.0 eV is HSE06's by our DFT code.", "Where Mn has a partly filled d or f shell, its levels are less sure, since its structures and spins come from semilocal functionals, and a hybrid too can misplace such a shell.", "Only the nearest neighbours are listed, so longer bonds may be left out.", "The remaining notes are on the crystal's structure and ground state.", "The gap in r²SCAN is typically 20 to 30% too narrow, by our tests."], "caution": "Some of these results are doubtful; see the notes after them.", "structure": {"cell": {"a": 4.92, "c": 8.624}, "sites": [["Cd", "4a", 0, 0, 0], ["Ge", "4b", 0, 0, 0.5], ["N", "8d", 0.3186, 0.25, 0.125]], "relaxed_in": "r²SCAN", "starting_structure": "a calculated one from the Materials Project"}, "values": {"host_band_gap_eV": 2.02, "stable_charges": [1, 0, -1], "transition_levels": [{"charges": "+1/0", "above_valence_band_eV": 1.55, "below_conduction_band_eV": 0.47}, {"charges": "0/-1", "above_valence_band_eV": 1.99, "below_conduction_band_eV": 0.03}]}, "ground_state": {"method": "r²SCAN", "program": "our DFT code", "energy_above_hull_meV_per_atom": 10, "magnetic_order": "none"}, "notes_on_the_results": {"notes": ["As the Fermi level rises through the gap, the defect's charge goes from +1 to 0, then −1. (+1/0) lies 1.55 eV above the valence-band top and 0.47 eV below the conduction-band bottom. (0/−1) lies 1.99 eV above the valence-band top and 0.03 eV below the conduction-band bottom.", "Counting from the valence-band top, the study from r²SCAN's energies, in the same gap, has (+2/+1) at 0.48 eV; (+1/0) at 1.94 eV.", "At a charge of +1, with two unpaired electrons and 85% of the atoms' spin on one Mn, it has 4 N at 1.79 Å, where Ge had 4 N at 1.86 Å. At a charge of 0, with three unpaired electrons and 88% of the atoms' spin on one Mn, it has 4 N at 1.83 to 1.87 Å, where Ge had 4 N at 1.86 Å. At a charge of −1, with four unpaired electrons and 93% of the atoms' spin on one Mn, it has 4 N at 1.88 to 1.93 Å, where Ge had 4 N at 1.86 Å.", "At a charge of −1, HSE06 leaves a force of 1.0 eV/Å, net of any in the perfect cell, on an atom, so that state might gain up to some tenths of an eV by relaxing.", "The level (0/−1) lies so near the conduction-band bottom that the charge −1 may not be stable.", "The remaining notes are on the crystal's structure and ground state.", "The crystal lies 10 meV per atom above another structure of this formula, one from the Materials Project in space group Pna2_1."]}, "run_times": {"this_property": ["Our DFT code, r²SCAN single point (8 atoms, 5×5×5 k-mesh): 8 s on 4 vCPUs (AMD EPYC).", "Our DFT code, HSE06 single point with band energies (8 atoms, 128 k-points, bands at 1 k-point): 18 s on 16 vCPUs (AMD EPYC).", "Our DFT code, r²SCAN single point with band energies (8 atoms, 6×6×6 k-mesh, bands at 4 k-points): 10 s on 4 vCPUs (AMD EPYC).", "Our DFT code, r²SCAN DFPT Γ-point phonons, permittivity and Born charges with their ground state (8 atoms, 200 k-points, 600-point k-mesh for the density and further k-points of its own for the field's response): 42 s on 16 vCPUs (AMD EPYC).", "pydefect, finite-size charge corrections, 28 runs: 2 to 3 s each on 4 vCPUs, summing to 70 s.", "Its runs, timed or not, include those on the perfect crystal, and the semilocal search for the defect's structures."]}}